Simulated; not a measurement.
{"material": "amorphous Hf₅₂La₃₇Al₁₁ oxide", "nominal_atomic_percent": {"Al": 3.99, "Hf": 18.84, "La": 13.41, "O": 63.77}, "how_its_cells_were_made": "The learned potential PET-MAD-S 1.6 cooled 6 melts of about 101 atoms (starting temperature 4200 to 4500 K) at 93 to 98 K/ps, with its pressure corrected to DFT's, to 45% of their starting temperature, and then to 300 K in a few ps. VASP, in r²SCAN+rVV10 without spin, then relaxed each glass's atoms and volume at 0 K. Springs kept the hot anions from pairing. So fast a quench leaves more disorder than a real glass has, and the composition may really crystallise or unmix.", "cells": 6, "density": {"method": "The volume that VASP's r²SCAN+rVV10 gave after the learned potential's quench.", "known_error": "It was 4% from the measured density (root mean square) in 45 oxide glasses and dense films.", "g_per_cm3": 7.52}, "thermal_conductivity": {"method": "Calculated by the harmonic theory of Allen and Feldman, in r²SCAN+rVV10 without spin, by our plane-wave PAW DFT code. That relaxed each cell's atoms again at its volume, to 0.003 eV/Å, and found its force constants by perturbation theory, at 500 eV and Γ. They were interpolated to 4×4×4 wavevectors, with the long-ranged forces of the Born charges. A mode's diffusivity sums its couplings to the others by the heat flux, and we gave that sum's delta function a Gaussian's standard deviation of 0.97 to 1.1 meV, which is four spacings of the lower half of the modes. The modes have Bose–Einstein statistics, and the structure is frozen at every temperature. Anharmonicity, the long free paths of sound waves, any electrons' heat and a film's interfaces are left out.", "known_error": "It usually reads low, and it failed its check on films. For about 55 bulk oxide glasses at room temperature, it gave a median 0.8 of the measured value, and 0.65 to 1.1 for eight in ten. About a quarter of those were measured as diffusivities, which we multiplied by our own heat capacities. For 19 oxide and nitride films the median was 0.8 too, but that range was 0.5 to 1.6, and it predicted the changes between one laboratory's films no better than assuming none. In–Zn and In–Ga–Zn oxides read 0.45 to 0.75, and no oxide of Hf or Zr could be checked. Other temperatures are nearly unchecked, and the cold values can be much lower still, as Si₃N₄'s was at 100 K.", "numerical_tests": "In tests on three to fourteen oxide cells each, other k-points, a higher cutoff or HSE06 moved the value at 300 K by under 2%. Twice the atoms moved Al₂O₃'s by 2%, and SiO₂'s by −1 ± 8%. VASP's force constants, with our own sum, agreed within 3% in two cells.", "at_300_k_w_per_m_k": 0.761, "its_standard_error_over_the_cells": 0.01, "by_cell_at_300_k_w_per_m_k": {"1": 0.779, "2": 0.76, "3": 0.795, "4": 0.741, "5": 0.733, "6": 0.756}, "thermal_diffusivity_at_300_k_mm2_per_s": 0.33, "by_temperature_w_per_m_k": {"100 K": 0.397, "150 K": 0.536, "200 K": 0.638, "250 K": 0.71, "300 K": 0.761, "400 K": 0.823, "500 K": 0.856, "600 K": 0.877}}, "minimum_thermal_conductivity": {"method": "Cahill and Pohl's formula, for comparison, with the speeds of sound from Voigt's averages of VASP's r²SCAN+rVV10 elastic constants. For those a learned potential proposed how the ions follow a strain.", "known_error": "For about 75 oxides and nitrides, the value at 300 K was a median 1.0 times the measured one, and 0.7 to 1.6 for eight in ten. Such cells' Young's moduli average about a fifth under the measured ones, so the speeds are probably a tenth low.", "longitudinal_and_transverse_speeds_km_per_s": [4.64, 2.38], "at_300_k_w_per_m_k": 0.82, "at_high_temperature_w_per_m_k": 0.9}, "thermodynamics": {"method": "Our harmonic sums over the same r²SCAN+rVV10 modes of our DFT code, at constant volume.", "known_error": "They weren't checked against measurements. They leave out anharmonicity, expansion, the glass transition and the configurational entropy.", "heat_capacity_j_per_g_k": {"100 K": 0.139, "150 K": 0.201, "200 K": 0.248, "250 K": 0.282, "300 K": 0.306, "400 K": 0.337, "500 K": 0.355, "600 K": 0.365}, "vibrational_entropy_at_300_k_j_per_k_and_mole_of_atoms": 22.1, "zero_point_energy_mev_per_atom": 63.0}, "vibrations": {"method": "Our sums over the same harmonic r²SCAN+rVV10 modes and Allen–Feldman diffusivities of our DFT code, with the cells pooled. A participation ratio is 1 where all atoms share a mode's energy equally.", "known_error": "They weren't checked against measurements. In four cells of various glasses, VASP's wavenumbers agreed within about 5 cm⁻¹ (root mean square). So small a cell describes the lowest band poorly, and overstates a localised mode's participation ratio.", "columns": ["per cent of the modes", "their mean diffusivity in mm²/s", "per cent of the conductivity at 300 K", "their mean participation ratio at Γ", "per cent of the infrared intensity at Γ, by the Born charges of every cell"], "by_wavenumber_per_cm": {"0 to 50": [2.5, 0.709, 6.8, 0.2, 0.3], "50 to 100": [9.9, 0.45, 17.1, 0.25, 1.2], "100 to 150": [11.2, 0.373, 15.8, 0.28, 3.0], "150 to 200": [9.7, 0.303, 10.8, 0.35, 5.0], "200 to 250": [8.1, 0.251, 7.2, 0.39, 8.9], "250 to 300": [7.5, 0.275, 7.0, 0.35, 13.8], "300 to 350": [7.0, 0.307, 6.9, 0.34, 15.5], "350 to 400": [7.0, 0.314, 6.6, 0.33, 11.3], "400 to 450": [6.8, 0.303, 5.7, 0.33, 9.5], "450 to 500": [6.4, 0.298, 4.9, 0.3, 7.6], "500 to 550": [5.6, 0.298, 3.9, 0.28, 7.3], "550 to 600": [5.1, 0.286, 3.1, 0.27, 5.1], "600 to 650": [3.4, 0.304, 2.0, 0.23, 3.4], "650 to 700": [3.3, 0.228, 1.3, 0.2, 2.6], "700 to 750": [2.7, 0.155, 0.7, 0.15, 1.7], "750 to 800": [2.2, 0.106, 0.3, 0.11, 1.8], "800 to 850": [1.3, 0.089, 0.1, 0.06, 1.7], "850 to 900": [0.3, 0.048, 0.0, 0.03, 0.4]}}, "dielectric_response": {"method": "Perturbation theory in r²SCAN+rVV10 by our DFT code, on a shifted 2×2×2 mesh, with the ions' part from the harmonic modes at Γ. One soft mode can dominate that part in a cell, so these are medians over every cell.", "known_error": "These weren't themselves checked against measurements. In 356 oxide cells both constants were a median 2% above those of a method in VASP, whose static constant erred by about 25% against measured oxides. That one was 1.6 to 1.8 times too high for five of nine films with much La or Zr, and only 0.4 to 0.6 of the four highest measured constants, those of Nb₂O₅, SrTa₂O₆, LaLuO₃ and a bismuth borate.", "electronic_dielectric_constant": 4.09, "static_dielectric_constant": 21.2, "mean_born_charges_e": {"Al": 2.84, "Hf": 4.78, "La": 4.19, "O": -2.48}}, "run_times": ["r²SCAN+rVV10 relaxation, perturbation theory with a field and Allen–Feldman sums in our DFT code, 6 runs (97 to 102 atoms): 533 to 1,234 s each on 16 vCPUs (AMD EPYC)."]}